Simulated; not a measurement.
{"property": "capture of carriers at a defect's level", "host": "monoclinic HfO₂", "formula": "HfO2", "space_group": "P2_1/c", "defect": "Ca on a site of Hf next to Sc on a site of Hf", "symbol": "Ca_Hf–Sc_Hf", "level": "(0/-1)", "method": "Every value is calculated by DFT, and not measured, in our plane-wave PAW DFT code. Each is under its method's name: the screened hybrid HSE06; DD-r²SCAN, which is r²SCAN with a share of 1/ε∞ = 0.22 of unscreened exact exchange; the middle-range hybrid HISS; or plain r²SCAN, whose gap is too narrow. The cell has 144 sites, on r²SCAN's lattice, with one mean-value k-point and smooth cutoffs centred on 510 eV (HSE06 and HISS) and 540 eV (DD-r²SCAN and r²SCAN). Each charge's start came from a search of many sites, shapes and spins in r²SCAN and HSE06, on an earlier build. HSE06 relaxed those starts. To find two states that a downhill path joins, one charge's structure is then given the other charge and relaxed. Each method relaxed both states at those spins, and followed each along the line through the minima, with closed shells kept unpolarised. Lower electronic states were searched for at both minima's structures, and not at the other points. The points take a looser SCF tolerance than the default, which moved a test's energy by under 0.2 meV. Where the carrier leaves its orbital on the defect, the difference of the two curves is extended as a straight line. Levels have Kumagai and Oba's correction (Phys. Rev. B 89, 195205), and count from that method's own band edges. The ions beyond the cell are added, as a second vibration that a point charge displaces, to the relaxation energies, Huang–Rhys factors, light, barriers and cross-sections. Cross-sections follow Alkauskas, Yan and Van de Walle (Phys. Rev. B 90, 075202), on each method's anharmonic curves. All take HSE06's electron–phonon coupling with the bands within 26 meV of the edge, uncorrected for the cell's charge, and a point charge's Sommerfeld factor at HSE06's harmonic mean mass. That analysis is by our own code. There is no spin–orbit coupling, dispersion term, vibrational entropy or narrowing of the gap by vibrations.", "lab_check": {"result": "This kind missed most of the marks that were set before it was compared with measurements. Only its levels passed. The figures are HSE06's, mostly for Si, Ge and GaN, and no gate oxide or silicon nitride was checked.", "levels": "Passed in HSE06 and DD-r²SCAN, and missed in the other two. 55 of 57 were found, and missed by 0.13 eV on average (10% of the gap), and by up to 0.67. DD-r²SCAN's missed by 0.13, HISS's by 0.18 and r²SCAN's by 0.28. Differences within a host missed by 0.14 eV, which is 90% of their mean size, though those over 0.2 eV had the right sign in 93% of pairs. The only three in oxides (Ga₂O₃ and ZnO) were all about 0.4 eV too shallow (34 to 71% of their depth). HSE06's gaps of GaN and AlN are 8% too narrow, and the other hybrids' 5 to 16% too wide. Oxides' gaps may be further off.", "relaxation_energies": "Missed. 20 were too large by 0.17 eV on average (53% of the measured mean), as an offset and not a factor, and the other hybrids' were larger still. In GaN about 0.07 eV of that comes from how the measured ones are defined. Changes within a host were good to 28%, and those over 0.1 eV had the right sign in 96% of pairs. Ten phonon energies were 37% too low, largely as they leave out the ions beyond the cell.", "light": "Missed. All 16 energies were too low, by 0.45 eV on average (17%; DD-r²SCAN's missed by 12% and HISS's by 11%) and by up to 1.3 in ZnO, though changes over 0.2 eV within a host all had the right sign. Ten widths in GaN were within 11% on average, but their order was unreliable.", "cross_sections": "Missed badly. 30 of 44 got a value. The 16 that release under three times their relaxation energy were off by a median factor of 10, and by up to 10⁵. The other 14 were off by a median factor of about 6,000, and by up to 10¹⁰ or more, nearly all too low, as were all 7 at attractive centres.", "barriers": "Missed. The cross-sections' own had a value for only 11, which missed by 0.02 eV on average, or as much as their size. Of the 16 classical barriers on the curves, 8 were under 0.1 eV, and the rest were 0.12 to 2.3 eV. So a high barrier or a small cross-section here doesn't show that the real capture is slow."}, "known_error": "A random sample, of 69 levels of 25 defects, was repeated in HSE06 in a cell about twice as large, at one k-point. In gaps over 2 eV the levels moved by 0.3% of the gap on average, the relaxation energies by 1.5% of their mean and the barriers by 5% of theirs. In narrower gaps those were 1.3%, 7% and 27%, the last mostly in a few cases. Cross-sections typically moved under twofold, but at worst by over 10⁵ (in Ge). By the later, fuller set of those repeats, about one in nine distances between the minima, and one in seven Huang–Rhys factors, moved by 10% or more. Searching 26 crossings in all coordinates changed their barriers by about 20% of their mean, and lowered 5 by over 0.1 eV. In a small cell, VASP's HSE06 repeated 172 sums of the two relaxation energies to 0.3% of their mean in the wider gaps, and to 0.5% in the narrower. In one more it ended in another electronic state, and was 55% higher. A barrier that rests on an extended curve is rough. Searching 61 defects again, with three times the random moves, found a lower state at 7 of their 183 stable charges (4%).", "definitions": "Q is the mass-weighted distance along the straight line from the higher charge's minimum (x = 0) to the lower's (x = 1). A charge's relaxation energy is its energy at the other's structure above its own minimum. Its phonon energy is from the cell's curvature along Q about that minimum, and its Huang–Rhys factor counts the phonons in its relaxation. A barrier on the curves is the least classical energy at which the two states meet, with the carrier at its band's edge. Tunnelling or a crossing off the line can make a real activation energy far lower, and a repulsive centre's field adds to it. Marcus's is (released − λ)²/4λ, for the mean relaxation energy λ, where the two are within twofold. A capture is inverted if it releases more than the final charge's relaxation energy. Light's energies are vertical ones, between the level and that band's edge. They're given where they lie in the gap and both charges keep the carrier on the defect, and don't show that it glows. A width is at half height, for a Gaussian. It takes one vibration along the line for all those in the cell, and so is narrower than they would give wherever soft and stiff ones both take part. A cross-section is for direct capture by many phonons alone, into one final structure, and is the coefficient over √(3kT/m), with the density-of-states mass. It leaves out capture through excited or hydrogen-like states, other vibrations, Auger capture and light, so a real one can be far larger. The carrier is taken to be in its band, though many oxides trap holes by themselves. A host's atom between the sites, with an empty site beside it, has sometimes just swung aside by about 1 Å, with its bonds whole. A small v is a vacancy.", "notes_with_values_in_HSE06_unless_they_name_another_method": ["In this host HSE06 traps a hole with no defect, about 0.11 eV from its band's edge. So a defect binds one only by as much as its level is deeper than that.", "Some of these results are doubtful; see the notes after them."], "band_gap_eV": {"HSE06": 5.72, "DD-r²SCAN": 6.58, "HISS": 6.58, "r²SCAN": 4.59}, "level_above_valence_band_eV": {"HSE06": 1.06, "DD-r²SCAN": 1.43, "HISS": 1.52, "r²SCAN": 0.38}, "distance_between_the_minima_u½Å": {"HSE06": 3.89, "DD-r²SCAN": 3.84, "HISS": 3.84, "r²SCAN": 3.54}, "longest_move_of_an_atom_Å": {"HSE06": 0.41, "DD-r²SCAN": 0.39, "HISS": 0.37, "r²SCAN": 0.41}, "part_of_each_relaxation_energy_from_ions_beyond_the_cell_eV": 0.28, "states": [{"charge": 0, "net_spin_μB": 1, "structure_in_HSE06": "One O lies between the sites, with 1 O at 1.32 Å, 1 Sc at 2.29 Å, 1 Ca at 2.35 Å and 1 Hf at 2.84 Å. One Ca lies on a 7-fold site of Hf, with 7 O at 2.15 to 2.44 Å. One Sc lies on a 7-fold site of Hf, with 7 O at 2.08 to 2.29 Å. A 3-fold site of O is empty, 1.18 Å from the O, 2.22 Å from the Ca and 2.23 Å from the Sc.", "relaxation_is_a_rough_one_from_an_extended_curve_in": "HSE06, DD-r²SCAN and r²SCAN", "relaxation_energy_eV": {"HSE06": 1.3, "DD-r²SCAN": 1.37, "HISS": 1.54, "r²SCAN": 0.88}, "phonon_energy_meV": {"HSE06": 25, "DD-r²SCAN": 26, "HISS": 27, "r²SCAN": 22}, "Huang_Rhys_factor": {"HSE06": 44.0, "DD-r²SCAN": 45.0, "HISS": 49.0, "r²SCAN": 30.0}}, {"charge": -1, "net_spin_μB": 0, "structure_in_HSE06": "One O lies between the sites, with 1 O at 1.45 Å, 1 Ca at 2.30 Å, 1 Hf at 2.35 Å and 1 Sc at 2.37 Å. One Ca lies on a 7-fold site of Hf, with 7 O at 2.20 to 2.38 Å. One Sc lies on a 7-fold site of Hf, with 7 O at 2.05 to 2.37 Å. A 3-fold site of O is empty, 1.49 Å from the O, 2.15 Å from the Ca and 2.13 Å from the Sc.", "relaxation_energy_eV": {"HSE06": 1.51, "DD-r²SCAN": 1.58, "HISS": 1.66, "r²SCAN": 1.22}, "phonon_energy_meV": {"HSE06": 29, "DD-r²SCAN": 30, "HISS": 30, "r²SCAN": 28}, "Huang_Rhys_factor": {"HSE06": 46.0, "DD-r²SCAN": 47.0, "HISS": 49.0, "r²SCAN": 37.0}}], "electron_capture": {"reaction": "Ca_Hf–Sc_Hf(0) + e⁻ → Ca_Hf–Sc_Hf(-1)", "centre": "neutral", "energy_released_eV": {"HSE06": 4.66, "DD-r²SCAN": 5.15, "HISS": 5.05, "r²SCAN": 4.21}, "barrier_rests_on_an_extended_curve_in": "HSE06, DD-r²SCAN, HISS and r²SCAN", "barrier_on_the_curves_eV": {"HSE06": "over 2.5", "DD-r²SCAN": "over 2.5", "HISS": "over 2.5", "r²SCAN": "over 2.5"}, "Marcus's_barrier_eV": {"HSE06": 1.88, "DD-r²SCAN": 2.28, "HISS": 1.87, "r²SCAN": 2.39}, "emitted_light_eV": {"HSE06": 3.15, "DD-r²SCAN": 3.57, "HISS": 3.4, "r²SCAN": 2.99}, "its_width_at_0_K_eV": {"HSE06": 0.53, "DD-r²SCAN": 0.55, "HISS": 0.56, "r²SCAN": 0.5}, "doubts_on_the_cross_section": "In HSE06 the capture releases over three times its relaxation energy, where one vibration gives far too little, and other routes usually take over.", "direct_multiphonon_cross_section_at_300_K_cm²": {"HSE06": "under 1e-24", "DD-r²SCAN": "under 1e-24", "HISS": "under 1e-24", "r²SCAN": "under 1e-24"}, "in_HSE06": {"coupling_eV_per_u½Å": 0.014, "coupling_taken_at": "Ca_Hf–Sc_Hf(0)", "Sommerfeld_factor_at_300_K": 1.0}}, "hole_capture": {"reaction": "Ca_Hf–Sc_Hf(-1) + h⁺ → Ca_Hf–Sc_Hf(0)", "centre": "attractive", "energy_released_eV": {"HSE06": 1.06, "DD-r²SCAN": 1.43, "HISS": 1.52, "r²SCAN": 0.38}, "barrier_rests_on_an_extended_curve_in": "HSE06, DD-r²SCAN and r²SCAN", "barrier_on_the_curves_eV": {"HSE06": 0.01, "DD-r²SCAN": 0.0, "HISS": 0.0, "r²SCAN": 0.09}, "Marcus's_barrier_eV": {"HSE06": 0.02, "DD-r²SCAN": 0.0, "HISS": 0.0, "r²SCAN": 0.11}, "absorbed_light_that_frees_the_carrier_eV": {"HSE06": 2.57, "DD-r²SCAN": 3.01, "HISS": 3.18, "r²SCAN": 1.59}, "doubts_on_the_cross_section": "A value over 1.4e-14 cm² passes what s-wave scattering allows at 300 K, so it only shows that the capture is very fast.", "direct_multiphonon_cross_section_at_300_K_cm²": {"HSE06": 4.9e-13, "DD-r²SCAN": 7.6e-13, "HISS": 7.8e-13, "r²SCAN": 3.4e-14}, "its_range_among_the_hybrids_in_decades": 0.2, "in_HSE06": {"coupling_eV_per_u½Å": 0.031, "coupling_taken_at": "Ca_Hf–Sc_Hf(0)", "Sommerfeld_factor_at_300_K": 15.0, "coefficient_at_300_K_cm³_per_s": 3.2e-06, "cross_section_cm²": {"150 K": 1e-12, "450 K": 3e-13}, "its_activation_energy_near_300_K_eV": -0.03}}, "agreement_between_methods": {"the_level_lies": {"in the gap's lower half": "HSE06, DD-r²SCAN, HISS and r²SCAN"}, "the_lower_barrier_on_the_curves_is": {"the hole's": "HSE06, DD-r²SCAN, HISS and r²SCAN"}, "the_electron's_capture_is": {"inverted": "HSE06, DD-r²SCAN, HISS and r²SCAN"}, "the_hole's_capture_is": {"not inverted": "HSE06, HISS and r²SCAN", "inverted": "DD-r²SCAN"}, "range_of_λ_among_the_hybrids_as_percent_of_its_mean": 13}, "atoms_in_HSE06": {"orbital_that_takes_the_carrier": "By Löwdin's projections at x = 0.5 and one k-point, which can make like atoms differ, it has 42% on O1 (mostly p), 28% on O2 (mostly p) and 14% on O4 (mostly p), and 2% on the half of the atoms that is furthest from the defect.", "bonds_and_near_distances_that_change_most_Å_from_0_to_-1": ["Hf1–O1 2.840 → 2.346", "Hf2–O2 2.320 → 2.144", "Hf1–O2 2.268 → 2.109", "O2–Ca1 2.441 → 2.302", "O2–O1 1.318 → 1.451", "O13–Hf1 2.083 → 2.202"], "columns": "atom | place at x = 0, in Å from the defect's middle | move to x = 1, in Å | moments at x = 0 and 1, in μB | Bader charges likewise", "nearest_atoms": ["O1 | -0.19 0.32 0.62 | -0.14 0.03 0.30 | 0.46 0.00 | -0.40 -0.71", "Ca1 | -1.40 -1.63 0.12 | 0.05 0.07 0.03 | 0.02 0.00 | 1.58 1.58", "Sc1 | 1.74 1.22 -0.20 | -0.12 -0.02 0.08 | 0.00 0.00 | 2.16 2.17", "O2 | -0.22 -0.29 1.79 | -0.15 -0.32 0.22 | 0.34 0.00 | -0.52 -0.79", "O3 | 3.18 2.30 -1.24 | -0.04 -0.03 0.03 | 0.00 0.00 | -1.40 -1.41", "O4 | 0.42 2.68 0.47 | 0.02 0.09 -0.03 | 0.10 0.00 | -1.30 -1.34", "O5 | 0.78 1.73 -2.03 | -0.02 -0.02 0.02 | 0.00 0.00 | -1.37 -1.38", "O6 | 2.33 -0.32 1.17 | -0.03 -0.01 0.02 | 0.00 0.00 | -1.39 -1.40", "O7 | -2.09 -3.04 -1.36 | 0.02 0.02 0.01 | 0.00 0.00 | -1.40 -1.40", "O8 | 2.75 2.23 1.40 | -0.02 -0.01 0.01 | 0.00 0.00 | -1.40 -1.40", "O9 | 0.57 -2.49 0.52 | 0.04 -0.01 -0.04 | 0.01 0.00 | -1.36 -1.36", "O10 | 2.67 -0.39 -1.45 | -0.02 -0.02 0.02 | 0.00 0.00 | -1.41 -1.41", "O11 | -2.51 -3.07 1.42 | 0.00 0.01 0.00 | 0.00 0.00 | -1.40 -1.40", "O12 | -2.35 -0.30 -1.51 | -0.01 0.01 -0.01 | 0.00 0.00 | -1.42 -1.42", "Hf1 | -1.89 0.83 2.84 | 0.13 -0.03 -0.12 | 0.00 0.00 | 2.76 2.77", "Hf2 | 1.33 -1.92 2.33 | -0.04 0.00 0.00 | 0.01 0.00 | 2.74 2.75", "O13 | -2.85 2.27 4.00 | 0.03 0.01 -0.03 | 0.00 0.00 | -1.40 -1.41"]}, "curves_in_HSE06": {"columns": "x | Q in u½Å | the cell's energy in eV above its own minimum, of Ca_Hf–Sc_Hf(0) | of Ca_Hf–Sc_Hf(-1). Brackets mark a point that the curve leaves out, as one charge's electrons are changing their state there or before it, and a dash one that wasn't obtained.", "points": ["-1.60 | -6.22 | 2.593 | (5.988)", "-1.14 | -4.45 | 1.380 | 4.450", "-0.73 | -2.84 | 0.588 | 3.177", "-0.35 | -1.37 | 0.142 | 2.101", "0.00 | 0.00 | 0.000 | 1.229", "0.25 | 0.97 | 0.070 | 0.725", "0.50 | 1.95 | 0.273 | 0.338", "0.75 | 2.92 | 0.584 | 0.089", "1.00 | 3.89 | (0.895) | 0.000", "1.32 | 5.13 | (1.107) | 0.167", "1.59 | 6.20 | – | 0.637", "1.85 | 7.19 | – | 1.449", "2.08 | 8.11 | – | 2.661"]}, "repeats": {"HSE06_in_96_sites_at_one_k_point": {"note": "A relaxation energy is a rough one, from an extended curve.", "level_above_valence_band_eV": 1.03, "distance_u½Å": 3.92, "relaxation_energies_eV": [1.28, 1.51], "barriers_eV": {"electron": "over 2.5", "hole": 0.02}}}, "host_crystal": {"primitive_cell_Å": ["5.1136 0.0000 -0.0068", "0.0000 5.1816 0.0000", "-0.8647 0.0000 5.2237"], "supercell_matrix": [[-1, 2, -1], [1, 2, 1], [2, -1, -1]], "nearest_image_Å": 12.4, "means_over_directions_in_r²SCAN": {"optical_permittivity": 4.55, "static_permittivity": 17.6, "mean_longitudinal_optical_phonon_meV": 83}, "masses_of_one_band_and_valley_in_HSE06": {"electron": {"density_of_states": 1.6, "harmonic_mean": 1.3}, "hole": {"density_of_states": 3.1, "harmonic_mean": 2.7}}}, "notes_on_the_results": {"notes_with_values_in_HSE06_unless_they_name_another_method": ["This Ca_Hf–Sc_Hf(-1) lies 0.12 eV above the lowest that was found at that charge, and so is metastable. The level between the two charges' lowest states is at 0.94 eV from the valence band's edge."]}, "run_times": ["HSE06 relaxation and search for lower electronic states in our DFT code, 4 runs (144 atoms): 34 to 46 s each on one H100.", "HSE06 in our DFT code: both charges' relaxations, the points of both curves, and the searches for lower electronic states, 2 runs (96 to 144 atoms): 142 to 245 s each on one H100.", "HSE06 relaxation of the perfect supercell, and band edges in the primitive cell, in our DFT code, 2 runs (96 to 144 atoms): 12 to 19 s each on one H200.", "HSE06 electron–phonon couplings with the band edges in our DFT code (144 atoms): 159 s on one H100.", "DD-r²SCAN in our DFT code: both charges' relaxations, the points of both curves, and the searches for lower electronic states (144 atoms): 306 s on one H100.", "DD-r²SCAN relaxation of the perfect supercell, and band edges in the primitive cell, in our DFT code (144 atoms): 17 s on one H200.", "HISS in our DFT code: both charges' relaxations, the points of both curves, and the searches for lower electronic states (144 atoms): 366 s on one H100.", "HISS relaxation of the perfect supercell, and band edges in the primitive cell, in our DFT code (144 atoms): 49 s on one H200.", "r²SCAN in our DFT code: both charges' relaxations, the points of both curves, and the searches for lower electronic states (144 atoms): 1,143 s on 32 vCPUs (Intel Xeon 6975P-C).", "r²SCAN relaxation of the perfect supercell, and band edges in the primitive cell, in our DFT code (144 atoms): 20 s on 32 vCPUs (AMD EPYC)."]}